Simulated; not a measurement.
{"formula": "CsZnGaF6", "space_group": "Imma", "property": "orbital make-up of the electronic states", "method": {"name": "r²SCAN, with Löwdin's projections of the states", "program": "our DFT code", "known_error": "In our tests on 61 crystals, our DFT code and VASP agreed within 0.05 eV on a centre and 1 point on a share nine times in ten, but another choice of orbitals often changes a share by 10 to 60% of itself, and typically moves a centre by 0.1 eV, or by 0.3 for an early metal's d and 0.7 for a metal's p."}, "notes": ["Our DFT code projects the states on free atoms' orbitals, made orthogonal by Löwdin's method, and our own script averages over energy, so counts and shares are approximate.", "A shell's centre is the mean energy of the middle 80% of its filled states, over all its element's atoms, and its marks are the means around their 10% and 90% points. Its count includes its share of the bonds, so a formally empty shell has one too.", "What a shell has below the lowest energy that is counted, as in the 2s bands of N, O and F, is left out, so its count can be short.", "In our tests against measurement (in arXiv:1505.05245 and arXiv:2007.11150), r²SCAN put the d states of Zn and Cd 1.6 to 3.2 eV too high.", "Energies are from the valence-band top, and states are counted down to −12 eV, or −17 for Cs 5p, Zn 3d and Ga 4s. A shell may have gaps between its marks, so its centre is a mean and needn't be a level. Weight in a distant band can pull a mark far out, and the centre too.", "The shares of the highest filled and the lowest empty state are means over any states that are degenerate with them. Those within 0.3 eV can differ, since a flatter band nearby can outweigh that state.", "The empty d shell of Cs isn't projected on, so the other atoms' shares take in part of that weight.", "These states are calculated without spin–orbit coupling, which would split Cs 5p.", "The remaining notes are on the crystal's structure and ground state.", "The gap of a halide in r²SCAN is typically 25 to 35% too narrow, by our tests."], "caution": "Some of these results are doubtful; see the notes after them.", "values": {"filled_shells": {"Cs 5p": {"electrons_per_atom": 6.0, "centre_eV": -5.8, "lower_mark_eV": -6.0, "upper_mark_eV": -4.9}, "Zn 3d": {"electrons_per_atom": 10.0, "centre_eV": -2.96, "lower_mark_eV": -4.6, "upper_mark_eV": -0.9}, "Ga 4s": {"electrons_per_atom": 0.4, "centre_eV": -6.72, "lower_mark_eV": -7.2, "upper_mark_eV": -4.4}, "Ga 4p": {"electrons_per_atom": 0.6, "centre_eV": -4.66, "lower_mark_eV": -6.0, "upper_mark_eV": -2.7}, "F 2p": {"electrons_per_atom": 5.7, "centre_eV": -3.0, "lower_mark_eV": -5.3, "upper_mark_eV": -1.5}}, "shares_within_0.3_eV_of_the_valence_band_top_percent": {"F 2p": 55, "Zn 3d": 42, "the rest": 2}, "shares_within_0.3_eV_of_the_conduction_band_bottom_percent": {"Ga 4s": 21, "F 2p": 6, "Ga 4p": 1, "the rest": 72}, "shares_of_the_highest_filled_state_percent": {"F 2p": 57, "Zn 3d": 41, "the rest": 2}, "shares_of_the_lowest_empty_state_percent": {"Ga 4s": 20, "F 2p": 5, "the rest": 75}}, "structure": {"cell": {"a": 7.255, "b": 7.326, "c": 10.336}, "sites": [["Cs", "4e", 0, 0.25, 0.6224], ["Zn", "4c", 0.25, 0.25, 0.25], ["Ga", "4a", 0, 0, 0], ["F", "4e", 0, 0.25, 0.3248], ["F", "4e", 0, 0.25, 0.9423], ["F", "16j", 0.1848, 0.0461, 0.1221]], "relaxed_in": "r²SCAN", "starting_structure": "a calculated one from the Alexandria database"}, "ground_state": {"method": "r²SCAN", "program": "our DFT code", "energy_above_hull_meV_per_atom": 0, "magnetic_order": "none"}, "notes_on_the_results": {"notes": ["The highest energy at which Cs 5p holds most of the states is −5.62 eV, with no empty range between that and the next filled states.", "The rest of the states lies in shells that aren't named, such as most elements' outer s, or in no orbital, as between the atoms. At the conduction-band bottom it is so large that the named shells are a poor description. Most metals' empty p shells aren't projected on, so their neighbours' counts and shares take in part of that weight."]}, "run_times": {"this_property": ["Our DFT code, r²SCAN single point with density of states (18 atoms, 5×5×5 k-mesh, 11×11×11 k-mesh for the density of states): 58 s on 16 vCPUs (Intel Xeon)."]}}